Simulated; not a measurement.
{"formula": "BaAu2Sn2", "space_group": "I4/mmm", "property": "optical response and colour of a metal", "method": {"name": "r²SCAN", "program": "dft", "known_error": "In our tests on 21 metals, its reflectance near 633 nm missed the measured one by 4 percentage points in the median, but by 19 to 28 in copper, TiN and AuAl₂, and in an earlier test by 38 in VN."}, "notes": ["The spectrum is that of independent particles, without local fields or spin–orbit coupling. The free electrons' damping isn't calculated, but taken as 0.1 eV. The transitions between bands are smeared by 0.1 eV, and their lifetimes, which would smooth peaks and dips, are left out.", "A reflectance is a flat surface's at normal incidence, and the colour is that of its mirror reflection in daylight. They and ε are means over polarisations. The film is free-standing and has that mean ε, and the sunlight is AM1.5G. The sphere is far smaller than the wavelength, and a value for a range is a mean over photon energy. The dip is the lowest clear local minimum from 390 to 750 nm, and its place is only rough.", "r²SCAN puts the filled d bands of Au too high, so any transitions from them begin too low, in a true metal by some tenths of an eV.", "The lowest plasmon is taken as the first energy at which ε₁ rises through zero with an ε₂ under 2, or under 5 if that zero is sharp. The strongest peak of energy loss can lie far higher. Over 8 eV ε₁ often grazes zero, so the plasmon can be many eV wide, and another zero could have counted. Its energy hasn't been tested against measurement."], "caution": "The crystal's structure or ground state is in some doubt; see the notes after the results.", "values": {"unscreened_plasma_energy_of_free_electrons_eV": 5.34, "polarisation_of_plasmon_and_onset": "none, as they are those of the mean ε", "lowest_plasmon_eV": 10.56, "interband_onset_eV": null, "reflectance_percent": {"450 nm": 57, "550 nm": 54, "633 nm": 51, "650 nm": 50}, "permittivity_at_633_nm": {"ε1": 3.4, "ε2": 20}, "dip_in_reflectance": {"wavelength_nm": 720, "reflectance_percent": 47}, "interband_ε2": {"0.5 eV": 37, "0.75 eV": 21, "1 eV": 11, "1.25 eV": 8.4, "1.5 eV": 14, "2 eV": 20, "3 eV": 12, "5 eV": 6.3}, "colour_CIELAB": {"L*": 78, "a*": -1, "b*": -3, "C*": 3}, "sunlight_absorbed_by_an_opaque_piece_percent": 41, "daylight_through_a_10_nm_film_percent": 22, "width_of_hyperbolic_range_eV": 0.0, "absorption_of_a_small_sphere_in_water_um2_per_um3": {"400 to 700 nm": 16, "700 to 1350 nm": 8.4}, "mean_interband_ε2_from_800_to_2500_nm": 16}, "structure": {"cell": {"a": 4.906, "c": 11.14}, "sites": [["Ba", "2a", 0, 0, 0], ["Au", "4d", 0, 0.5, 0.25], ["Sn", "4e", 0, 0, 0.3679]], "relaxed_in": "r²SCAN", "starting_structure": "a calculated one from the Open Quantum Materials Database"}, "ground_state": {"method": "r²SCAN", "program": "dft", "energy_above_hull_meV_per_atom": 31, "magnetic_order": "none"}, "notes_on_the_results": {"notes": ["The mean ε₁ first rises through zero at 1.34 eV, but with an ε₂ of 11 that is too damped to count as a plasmon. The lowest zero that is sharp, or has little loss, is the plasmon at 10.56 eV.", "Up to 8 eV, the mean ε₂ of the transitions between bands has local peaks of 37 at 0.5 eV and 21 at 2.1 eV. It is already over 1 at 0.3 eV, the lowest energy that is looked at, so no onset is given. A clear window, in which it stays under 1 just above the plasmon, is looked for only where the plasmon lies under 5 eV.", "At 633 nm, by axis, ε is 4.2 + 24i across c and 1.8 + 13i along c. Depending on the polarisation, it reflects 54% across c and 44% along c, a contrast of 10 points.", "Between 0.5 and 5 eV, a small sphere of it in water absorbs with its most prominent peak at 1.17 eV, where its cross-section for each volume is 10 μm² per μm³ and ε is −2.7 + 8.9i for the polarisation that absorbs most. By 5 eV that cross-section has risen further, to 73. The sphere's plasmon needs ε₁ near −3.5 and a small ε₂.", "From 1.22 eV to 1.73 eV, ε₁ is negative for one polarisation and positive for another, and that is the widest of several such stretches. But to count as hyperbolic it has to be larger in size than ε₂ in both, and no such range is 0.05 eV wide. Within that stretch it comes nearest at 1.40 eV, where ε is 8.7 + 14i across c and −11 + 9.1i along c.", "The remaining notes are on the crystal's structure and ground state.", "The crystal lies 31 meV per atom above another structure of this formula, a measured one (COD 4338536) in space group P4/nmm."]}, "run_times": {"this_property": ["r²SCAN single point with independent-particle optics (5 atoms, 512 k-points, 82 bands, k·p interpolation between the k-points): 66 s on 4 vCPUs (Intel Xeon)."]}}